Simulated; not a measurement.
{"material": "amorphous SiO₂/largely crystalline HfO₂ with an oxide layer of 75% Ag and 25% Be", "family": "dipole layers between amorphous silica and largely crystalline hafnia", "design": {"dopant": "Be", "codopant": "Ag", "share": 75}, "added_cations_1e14_per_cm2": {"Ag": 5.44, "Be": 1.81}, "method": "Learned potentials made this structure. NEP89 quenched the two films, and PET-MAD relaxed them, and then, with every mass set to 25 u, melted the middle of the stack at 5000 K, held it at 3200 K for 4.5 ps, cooled it to 1400 K in 9 ps and then to 100 K, and relaxed it. r²SCAN at 500 eV (PAW, Γ point, dipole correction) then relaxed it for up to 12 steps, towards 0.12 eV/Å. Atoms tagged 0 stayed where the potentials put them, and those tagged 2 moved as one body. The undoped stacks' and crystalline oxides' values were calculated beforehand in the DFT code, with the same PAW files. A threshold shift is the vacuum step of a blank, which is the same stack with a layer of HfO₂, less this stack's.", "check_against_measurements": "This method missed its check: for six elements, differences between mean shifts were 0.32 V off, where 0.25 was allowed and predicting no change gives 0.44. That supports a large change's direction, and not its size. The other quantities are unchecked. No measured shift was compared for Ag. No measured shift was compared for Be.", "limits": "There is no silicon channel, gate metal or fixed charge, and the layer was put at the interface by hand. The potentials have no explicit long-range electrostatics. PET-MAD's energies favour large dipoles more than r²SCAN's do, so it probably exaggerates differences between layers. The slab's free faces can set its gap. The melt's height is fixed by an assumed volume for each oxide, which the added thickness mostly repeats.", "note": "This is one small glass. Its step scatters from glass to glass by 0.6 to 1.2 V, depending on the layer, so only the mean of many is a prediction. A state's shares are as the DFT code divides it among the atoms, and another division would give other shares.", "zero_of_the_shifts": "The blank only adds HfO₂ to HfO₂, which should shift nothing, yet its vacuum step lies 0.26 ± 0.05 V from that of the stack with no layer, for an unknown cause. So the zero of these shifts is unsure by about that much, and those from the blank were mostly more negative than the measured ones.", "threshold_shift_of_all_cells_V": {"mean": -0.872, "standard_error": 0.078, "cells": 122, "mean_from_the_stack_with_no_layer": -0.612}, "r2SCAN": {"vacuum_step_hafnia_less_silica_eV": -0.968, "slab_gap_eV": 1.906, "highest_filled_state_shares": {"O": 0.5, "Si": 0.03, "Hf": 0.0, "Be": 0.0, "Ag": 0.47}, "lowest_empty_state_shares": {"O": 0.42, "Si": 0.08, "Hf": 0.01, "Be": 0.0, "Ag": 0.48}, "threshold_shift_V": -0.713, "largest_force_left_eV_per_angstrom": 0.041, "dopants": {"Ag": {"effective_coordination_number": 2.45, "oxygen_bond_angstrom": 2.202, "share_of_its_oxygens_on_Si": 0.57, "share_of_its_oxygens_on_Hf": 0.43}, "Be": {"effective_coordination_number": 2.92, "oxygen_bond_angstrom": 1.548, "share_of_its_oxygens_on_Si": 0.5, "share_of_its_oxygens_on_Hf": 0.5}}, "Si_O_Si_bridges": 43, "oxygens_on_one_Si": 10, "O_O_bonds": 0}, "structure_from_the_learned_potentials": {"cell_angstrom": [10.5, 10.5, 28.0], "elements": "O O Si O O Si O Si Si O O O Si O O O O O O O O O O Si O O O O O Si Si O Si Si O O O O Si O O O O Si Si O Si Si Si O O Si Si O Si O O O Si O O O Si O Si O O Si O O O Si O O Hf O O O Hf O Hf O O O O O O Hf O O Hf O O O O O Hf O Hf O Hf O Hf O Hf Hf O Hf Hf Hf O Hf O O Hf O O Hf O Hf O Hf O O O O O O O O Hf Hf O Hf O O O O Hf O Hf O O O O Be O O O Be Ag Ag Ag Ag Ag Ag O", "tags": "1011100100000111101111000110011001011110001000101000001011010010000110101212212112111221121111211222112222122221212121221122122111121112222112121111111111111", "positions_angstrom": [[6.727, 7.17, 11.265], [4.267, 9.809, 8.654], [0.766, 1.664, 12.632], [2.929, 4.424, 13.331], [2.808, 9.324, 10.723], [1.011, 0.326, 6.607], [6.202, 9.382, 6.734], [9.329, 9.613, 12.79], [4.406, 6.244, 7.076], [1.91, 1.123, 5.505], [3.037, 5.492, 7.466], [6.726, 3.792, 5.046], [10.164, 8.204, 6.494], [1.317, 6.973, 9.684], [10.422, 8.38, 12.794], [10.027, 0.594, 12.53], [9.477, 4.056, 10.423], [7.624, 4.59, 7.464], [3.919, 7.41, 10.023], [7.25, 7.078, 13.968], [2.1, 1.053, 13.19], [5.768, 9.375, 10.66], [8.337, 10.475, 7.724], [10.288, 6.881, 9.036], [7.386, 8.302, 8.773], [1.572, 3.89, 9.117], [8.312, 9.293, 11.466], [5.408, 3.419, 7.328], [9.9, 5.67, 8.03], [2.379, 7.7, 10.63], [6.833, 6.284, 12.642], [10.489, 1.35, 7.312], [3.357, 1.663, 6.032], [0.657, 3.711, 10.417], [8.288, 2.269, 6.392], [1.181, 4.78, 11.48], [4.351, 4.859, 15.46], [2.197, 7.22, 12.14], [7.202, 8.54, 10.497], [9.252, 4.658, 5.542], [2.946, 2.609, 7.313], [0.332, 9.541, 5.881], [5.298, 5.677, 12.966], [2.288, 4.052, 7.642], [7.985, 3.82, 6.074], [8.599, 2.178, 9.028], [8.098, 3.042, 10.292], [4.647, 9.438, 7.113], [4.306, 9.056, 10.047], [0.233, 6.815, 5.859], [1.908, 10.267, 7.831], [6.268, 4.406, 8.317], [8.918, 1.454, 7.631], [4.84, 5.424, 5.71], [1.329, 4.555, 13.096], [10.433, 8.205, 8.108], [5.317, 3.221, 13.545], [6.724, 3.887, 9.79], [7.622, 9.087, 7.388], [9.297, 6.735, 10.294], [4.16, 0.255, 6.26], [5.475, 5.844, 8.284], [1.137, 7.46, 13.36], [4.175, 7.852, 6.866], [10.364, 5.351, 6.498], [8.543, 8.26, 6.335], [1.026, 4.237, 6.64], [4.451, 4.536, 13.899], [7.91, 5.158, 12.191], [4.233, 2.712, 5.116], [7.778, 2.4, 11.705], [5.255, 3.833, 5.731], [0.472, 4.469, 17.002], [6.694, 0.724, 22.894], [1.231, 2.668, 18.816], [6.697, 4.224, 22.904], [1.443, 0.722, 22.894], [8.159, 7.89, 19.076], [2.739, 9.465, 22.525], [1.953, 8.123, 14.549], [7.128, 6.017, 18.84], [9.464, 2.472, 21.134], [5.533, 0.61, 19.352], [1.432, 1.398, 17.267], [9.28, 2.084, 16.233], [9.136, 7.724, 22.946], [6.742, 5.971, 20.942], [6.573, 2.369, 18.73], [6.952, 1.214, 14.778], [6.739, 9.474, 20.936], [1.331, 5.75, 18.402], [0.194, 0.91, 19.306], [4.849, 8.025, 15.525], [5.6, 4.397, 19.266], [6.743, 2.481, 20.94], [0.905, 7.151, 16.877], [4.411, 4.592, 17.51], [1.491, 5.968, 20.942], [2.741, 2.468, 22.528], [6.695, 7.725, 22.895], [6.732, 9.391, 18.854], [0.152, 4.239, 19.382], [7.99, 9.471, 22.52], [4.211, 9.467, 21.134], [0.077, 0.722, 21.42], [7.992, 2.47, 22.524], [5.188, 2.682, 17.344], [7.991, 5.971, 22.527], [2.74, 5.966, 22.529], [0.076, 7.721, 21.421], [3.884, 7.718, 22.952], [2.894, 7.799, 16.258], [3.889, 4.217, 22.954], [9.963, 9.862, 17.118], [5.325, 7.719, 21.424], [0.243, 7.376, 19.244], [4.214, 5.969, 21.141], [8.38, 0.341, 16.022], [1.443, 7.718, 22.897], [0.08, 4.222, 21.424], [8.492, 6.335, 17.001], [9.682, 7.927, 17.641], [9.136, 0.719, 22.945], [9.462, 9.472, 21.129], [5.962, 5.985, 17.216], [3.884, 0.713, 22.947], [1.494, 2.478, 20.941], [3.189, 6.308, 17.672], [7.983, 4.113, 14.885], [7.541, 0.76, 17.907], [6.654, 7.298, 15.832], [5.33, 4.221, 21.428], [3.05, 9.497, 17.105], [7.215, 2.81, 13.656], [2.746, 3.958, 18.533], [4.216, 2.471, 21.141], [1.489, 9.469, 20.938], [9.139, 4.219, 22.948], [5.325, 0.719, 21.422], [7.907, 3.964, 18.23], [9.078, 4.042, 16.569], [1.446, 4.221, 22.902], [5.632, 7.759, 19.229], [9.464, 5.971, 21.138], [0.83, 2.206, 11.018], [0.37, 0.401, 17.856], [0.695, 5.899, 13.756], [8.72, 9.734, 14.279], [7.356, 8.926, 16.773], [8.921, 5.509, 11.081], [1.569, 0.719, 9.61], [1.893, 1.181, 15.249], [4.703, 5.394, 10.716], [5.339, 10.173, 14.939], [2.425, 9.479, 19.067], [4.026, 0.882, 17.156], [0.483, 3.168, 13.381]]}, "structure_after_r2SCAN": {"cell_angstrom": [10.5, 10.5, 28.0], "elements": "O O Si O O Si O Si Si O O O Si O O O O O O O O O O Si O O O O O Si Si O Si Si O O O O Si O O O O Si Si O Si Si Si O O Si Si O Si O O O Si O O O Si O Si O O Si O O O Si O O Hf O O O Hf O Hf O O O O O O Hf O O Hf O O O O O Hf O Hf O Hf O Hf O Hf Hf O Hf Hf Hf O Hf O O Hf O O Hf O Hf O Hf O O O O O O O O Hf Hf O Hf O O O O Hf O Hf O O O O Be O O O Be Ag Ag Ag Ag Ag Ag O", "tags": "1011100100000111101111000110011001011110001000101000001011010010000110101212212112111221121111211222112222122221212121221122122111121112222112121111111111111", "positions_angstrom": [[6.69, 7.087, 11.078], [4.267, 9.809, 8.654], [0.764, 1.632, 12.509], [2.947, 4.331, 13.054], [2.829, 9.279, 10.737], [1.011, 0.326, 6.607], [6.202, 9.382, 6.734], [9.388, 9.514, 12.679], [4.406, 6.244, 7.076], [1.91, 1.123, 5.505], [3.037, 5.492, 7.466], [6.726, 3.792, 5.046], [10.164, 8.204, 6.494], [1.332, 6.955, 9.64], [10.51, 8.304, 12.629], [10.065, 0.516, 12.482], [9.432, 4.076, 10.303], [7.624, 4.59, 7.464], [3.939, 7.395, 9.934], [7.309, 7.03, 13.694], [2.178, 1.051, 12.869], [5.768, 9.357, 10.675], [8.337, 10.475, 7.724], [10.288, 6.881, 9.036], [7.386, 8.302, 8.773], [1.605, 3.906, 9.122], [8.332, 9.228, 11.395], [5.408, 3.419, 7.328], [9.9, 5.67, 8.03], [2.415, 7.662, 10.572], [6.804, 6.198, 12.434], [10.489, 1.35, 7.312], [3.357, 1.663, 6.032], [0.588, 3.709, 10.344], [8.288, 2.269, 6.392], [1.028, 4.789, 11.429], [4.283, 4.841, 15.225], [2.286, 7.087, 12.052], [7.192, 8.506, 10.453], [9.252, 4.658, 5.542], [2.946, 2.609, 7.313], [0.332, 9.541, 5.881], [5.281, 5.602, 12.76], [2.288, 4.052, 7.642], [7.985, 3.82, 6.074], [8.599, 2.178, 9.028], [8.073, 3.045, 10.263], [4.647, 9.438, 7.113], [4.318, 9.036, 10.037], [0.233, 6.815, 5.859], [1.908, 10.267, 7.831], [6.268, 4.406, 8.317], [8.918, 1.454, 7.631], [4.84, 5.424, 5.71], [1.331, 4.51, 13.006], [10.433, 8.205, 8.108], [5.317, 3.144, 13.401], [6.684, 3.845, 9.774], [7.622, 9.087, 7.388], [9.306, 6.74, 10.286], [4.16, 0.255, 6.26], [5.475, 5.844, 8.284], [1.222, 7.411, 13.253], [4.175, 7.852, 6.866], [10.364, 5.351, 6.498], [8.543, 8.26, 6.335], [1.026, 4.237, 6.64], [4.444, 4.467, 13.687], [7.871, 5.056, 12.022], [4.233, 2.712, 5.116], [7.829, 2.327, 11.647], [5.255, 3.833, 5.731], [0.61, 4.448, 16.676], [6.834, 0.657, 22.568], [1.369, 2.59, 18.495], [6.837, 4.156, 22.578], [1.582, 0.655, 22.568], [8.292, 7.833, 18.742], [2.878, 9.397, 22.199], [2.055, 8.172, 14.367], [7.268, 5.979, 18.541], [9.604, 2.404, 20.808], [5.655, 0.567, 19.018], [1.602, 1.309, 16.948], [9.38, 2.074, 15.933], [9.275, 7.656, 22.62], [6.882, 5.903, 20.616], [6.718, 2.335, 18.432], [7.034, 1.127, 14.59], [6.878, 9.406, 20.61], [1.476, 5.69, 18.114], [0.33, 0.839, 18.98], [4.972, 7.864, 15.205], [5.734, 4.326, 18.963], [6.883, 2.413, 20.614], [1.068, 7.107, 16.602], [4.536, 4.546, 17.241], [1.63, 5.901, 20.616], [2.88, 2.4, 22.202], [6.834, 7.658, 22.569], [6.839, 9.34, 18.542], [0.296, 4.162, 19.054], [8.13, 9.403, 22.194], [4.35, 9.399, 20.808], [0.216, 0.654, 21.094], [8.131, 2.402, 22.198], [5.386, 2.672, 16.991], [8.131, 5.903, 22.201], [2.879, 5.898, 22.203], [0.216, 7.653, 21.095], [4.024, 7.65, 22.626], [3.08, 7.739, 16.019], [4.028, 4.149, 22.628], [10.112, 9.806, 16.816], [5.465, 7.651, 21.098], [0.377, 7.311, 18.942], [4.353, 5.901, 20.815], [8.5, 0.311, 15.809], [1.582, 7.65, 22.571], [0.219, 4.154, 21.098], [8.636, 6.312, 16.67], [9.854, 7.872, 17.337], [9.275, 0.651, 22.619], [9.602, 9.405, 20.803], [6.106, 5.907, 16.909], [4.023, 0.645, 22.621], [1.633, 2.41, 20.615], [3.34, 6.272, 17.462], [7.972, 4.132, 14.706], [7.742, 0.734, 17.689], [6.811, 7.248, 15.57], [5.47, 4.153, 21.102], [3.351, 9.429, 16.846], [7.224, 2.772, 13.544], [2.882, 3.874, 18.224], [4.355, 2.403, 20.815], [1.629, 9.401, 20.612], [9.278, 4.152, 22.622], [5.464, 0.651, 21.096], [8.063, 3.942, 17.961], [9.204, 4.04, 16.296], [1.586, 4.153, 22.576], [5.772, 7.69, 18.912], [9.603, 5.903, 20.812], [0.703, 2.205, 10.923], [0.525, 0.341, 17.536], [0.79, 5.868, 13.728], [8.774, 9.558, 14.159], [7.374, 8.937, 16.498], [8.931, 5.478, 10.999], [1.567, 0.654, 9.647], [2.083, 1.059, 14.944], [4.412, 5.25, 10.61], [5.461, 10.02, 14.594], [2.582, 9.43, 18.753], [4.236, 0.867, 16.768], [0.514, 3.111, 13.32]]}, "run_times": ["melt and quench of 2 cells with the learned potential PET-MAD, 64 runs (157 atoms): 2,013 to 5,368 s each on 4 vCPUs (AMD EPYC, Intel Xeon).", "r²SCAN relaxation, 124 runs (157 atoms): 107 to 749 s each on 16 vCPUs (AMD EPYC, Intel Xeon).", "HSE06 single point, 4 runs (157 atoms): 592 to 692 s each on 16 vCPUs (AMD EPYC)."]}